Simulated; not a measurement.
{"formula": "Cd4OS3", "space_group": "Pmn2_1", "property": "refractive index and optical absorption", "method": {"name": "r²SCAN by independent particles, moved to HSE06's gap, without excitons, local fields, phonons or spin–orbit coupling", "program": "dft", "known_error": "In our tests on 54 crystals with direct gaps over 1.2 eV, it missed the refractive index measured below the gap by 3% on average, while Abbe numbers were about a quarter too high, and absorption near the edge was often only half the measured."}, "notes": ["The onsets share the error of HSE06's gap. In our tests on 150 semiconductors to which it gave 1 to 4 eV, HSE06 missed the measured gap by 0.3 eV on average, and was up to about 1 eV too narrow in ionic ones.", "The remaining notes are on the crystal's structure and ground state.", "The gap of an oxide of Zn, Cd, In or tetravalent Sn in r²SCAN is often half the real one."], "structure": {"cell": {"a": 8.03, "b": 6.96, "c": 6.507}, "sites": [["Cd", "2a", 0, 0.1262, 0], ["Cd", "2a", 0, 0.8214, 0.4485], ["Cd", "4b", 0.2285, 0.6793, 0.0023], ["O", "2a", 0, 0.8263, 0.1096], ["S", "2a", 0, 0.1543, 0.6091], ["S", "4b", 0.2465, 0.3294, 0.1117]], "relaxed_in": "r²SCAN", "starting_structure": "a calculated one from the Alexandria database"}, "values": {"refractive_index_at_long_wavelengths": 2.29, "electronic_permittivity": 5.25, "refractive_index_at_589_nm": 2.52, "refractive_index_at_589_nm_by_polarisation": {"along a": 2.48, "along b": 2.52, "along c": 2.57}, "birefringence_at_long_wavelengths": 0.024, "birefringence_at_589_nm": 0.094, "abbe_number": null, "onset_of_direct_absorption_at_1_per_μm_eV": 1.83, "onset_above_band_gap_eV": 0.06, "onset_of_direct_absorption_at_10_per_μm_eV": 3.07, "direct_absorption_at_589_nm_per_μm": 4.8, "efficiency_of_an_ideal_solar_cell_0.5_μm_thick_by_direct_absorption_percent": 25.7}, "ground_state": {"method": "r²SCAN", "program": "dft", "energy_above_hull_meV_per_atom": 37, "magnetic_order": "none"}, "notes_on_the_results": {"notes": ["Every transition is moved up by 0.63 eV, which makes the least direct gap 1.77 eV, as in HSE06. That is also its band gap.", "The transition across r²SCAN's least direct gap, at Γ, is allowed: its Kane energy 2|p|²/m is 2.15 eV, as a mean over polarisations (6.5 along a, 0.00 along b and 0.00 along c). Another strong transition lies only 0.08 eV higher, and isn't counted.", "Some polarisation reaches 1 per μm at 1.78 eV, and at 1.89 eV all of them do, a spread of 0.10 eV. By axis, it is first reached at 1.78 eV along a, 1.84 eV along b and 1.89 eV along c.", "Up to 9 eV, the mean ε₂, smoothed, has peaks of 5.5 at 5.5 eV and 6.9 at 7.8 eV.", "Light of 589 nm lies above the direct gap, so the index there is the real part of a complex one, which we haven't tested and which can change fast with the wavelength. The mean index doesn't rise from 656 nm to 486, where it is 2.58 and 2.45, so it has no Abbe number.", "Sunlight (AM1.5G) offers 20.5 mA/cm² above the band gap of 1.77 eV, of which a film 500 nm thick on a mirror, with no reflection at its front, absorbs 19.0. With only the radiative loss of a perfect absorber with that gap, a film's efficiency would be 25.7%."]}, "run_times": {"this_property": ["HSE06 single point with band energies (16 atoms, 54 k-points, bands at 3 k-points): 68 s on 16 vCPUs (AMD EPYC).", "r²SCAN single point with independent-particle optics, 2 runs (16 atoms, 48 k-points): 34 s (1 k-point for the optics, 24 empty bands) and 12 min (68 empty bands) on 4 vCPUs (Intel Xeon).", "Together these used 70 vCPU-minutes."]}}